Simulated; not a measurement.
{"formula": "MgRuSbO6", "space_group": "P4_2nm", "property": "altermagnetism and spin splitting", "method": {"name": "r²SCAN", "program": "dft", "known_error": "Its classing of a given order agreed with a second analysis for all 137 antiferromagnets in our tests, so it is as sure as the calculated order and structure."}, "notes": ["The values leave out spin–orbit coupling.", "The remaining notes are on the crystal's structure and ground state.", "The magnetic orders were compared without spin–orbit coupling, which is strong on Ru, and can change which is lowest.", "r²SCAN can choose the wrong magnetic order, or give one to a crystal that really has none."], "caution": "The crystal's structure or ground state is in some doubt; see the notes after the results.", "structure": {"cell": {"a": 4.647, "c": 9.152}, "sites": [["Mg", "2a", 0, 0, 0], ["Ru", "2a", 0, 0, 0.3308], ["Sb", "2a", 0, 0, 0.6684], ["O", "4c", 0.1878, 0.1878, 0.4971], ["O", "4c", 0.1969, 0.1969, 0.1738], ["O", "4c", 0.2012, 0.2012, 0.8288]], "relaxed_in": "r²SCAN", "starting_structure": "a calculated one from the Alexandria database"}, "values": {"is_altermagnet": false, "largest_spin_moment_within_a_sphere_μB": 1.56, "best_other_order_less_best_altermagnet_meV_per_magnetic_atom": -13}, "ground_state": {"method": "r²SCAN", "program": "dft", "energy_above_hull_meV_per_atom": 40, "magnetic_order": "antiferromagnetic"}, "notes_on_the_results": {"notes": ["In the calculated order, spins are opposed in all of the Ru–Ru pairs at 4.65 Å and in half at 5.63 Å. The real crystal's pattern can be another.", "It isn't an altermagnet, since a translation takes one spin's atoms to the other's, which makes the two spins' bands the same at every k-point. Of the orders that were searched, the best altermagnet lies 13 meV per Ru higher. That compares the best order of each sort on the structure and k-points of the search's rougher runs, and so leaves out what each gains by relaxing.", "The remaining notes are on the crystal's structure and ground state.", "Without a U, the gap in r²SCAN of a compound with moments on an open d shell can be several times too narrow."]}}